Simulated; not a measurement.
{"formula": "Sc8C5", "space_group": "C2/m", "property": "relaxed structure and formation energy", "method": {"name": "r²SCAN", "program": "dft", "known_error": "On alloys and other crystals with few anions or none in our tests, it missed measured formation enthalpies by 0.05 eV per atom and volumes by 1.5% on average. Its competing phases and elements may have used one too. Put on one zero, their energies agreed within 0.13 meV per atom in nine of ten, but about one magnetic run in fifty ended in another state."}, "notes": ["A learned potential took the relaxation's first steps, and DFT finished it. No distortion of lower symmetry was looked for, except any that an order of spins or orbitals brings, so the crystal may be unstable against one.", "The hull is built from a list of measured and predicted phases of these elements, in the same method. Most of those were relaxed by a learned potential and then loosely by DFT, which in a few left the potential's cell as it was.", "In our tests the cohesive energies of 22 transition metals missed by 0.4 eV per atom on average, and a compound carries its elements' errors in proportion.", "The states at the Fermi level are averaged over about 0.1 eV.", "A label such as Sc1 counts that element's sites, in the structure's order.", "Our list of phases has no other structure of this formula, so none was compared."], "structure": {"cell": {"a": 11.131, "b": 6.609, "c": 7.956, "beta": 133.67}, "sites": [["Sc", "4i", 0.018, 0, 0.3183], ["Sc", "4i", 0.4708, 0, 0.6622], ["Sc", "8j", 0.2196, 0.2363, 0.1657], ["C", "2a", 0, 0, 0], ["C", "4h", 0, 0.255, 0.5], ["C", "4i", 0.2731, 0, 0.0027]], "relaxed_in": "r²SCAN", "before_relaxation": {"source": "a calculated one from the Alexandria database", "space_group": "C2/m", "cell": {"a": 11.127, "b": 6.628, "c": 7.95, "beta": 133.49}, "sites": [["Sc", "4i", 0.0176, 0, 0.3176], ["Sc", "4i", 0.4711, 0, 0.6633], ["Sc", "8j", 0.2199, 0.2361, 0.1663], ["C", "2a", 0, 0, 0], ["C", "4h", 0, 0.2549, 0.5], ["C", "4i", 0.272, 0, 0.0018]]}}, "values": {"formation_energy_eV_per_atom": -0.552, "energy_above_hull_meV_per_atom": 60, "cohesive_energy_eV_per_atom": 5.96, "band_gap_eV": 0.0, "states_at_fermi_level_per_eV_per_atom": 0.35, "unenhanced_sommerfeld_coefficient_mJ_per_K2_per_mol_of_atoms": 0.83, "density_g_per_cm3": 3.29, "volume_Å3_per_atom": 16.28, "magnetic_order": "none", "dimensions_of_bonding": 3, "is_polar": false, "nearest_neighbours_Å": {"Sc–C": 2.18}, "neighbours": {"Sc1": "4 C (2 at 2.32, 1 at 2.36 and 1 at 2.40 Å) and 11 Sc at 3.16 to 3.57 Å", "Sc2": "3 C (1 at 2.18 and 2 at 2.23 Å) and 12 Sc at 3.07 to 3.72 Å", "Sc3": "4 C at 2.23 to 2.39 Å and 12 Sc at 3.11 to 3.66 Å", "C1": "6 Sc (4 at 2.39 and 2 at 2.40 Å)", "C2": "6 Sc (2 at 2.23, 2 at 2.31 and 2 at 2.32 Å)", "C3": "6 Sc at 2.18 to 2.36 Å"}, "lowest_mixture_of_other_formulas": [{"formula": "Sc4C3", "space_group": "I-43d", "share_of_atoms": 0.538, "formation_energy_eV_per_atom": -0.641, "structure_is_from": "the Materials Project"}, {"formula": "Sc2C", "space_group": "R-3m", "share_of_atoms": 0.462, "formation_energy_eV_per_atom": -0.579, "structure_is_by_analogy": true}], "energy_above_that_mixture_meV_per_atom": 60}, "notes_on_the_results": {"notes": ["The formation energy is relative to hcp Sc (ferromagnetic in r²SCAN, unlike the real metal; the moments lower it by about 40 meV per atom) and graphite.", "The relaxed crystal is itself among the listed phases, one from Alexandria.", "No lower state came from starting with parallel or opposed spins."]}, "run_times": {"relaxation_and_ground_state": ["The learned potential PET-MAD, first guess at the structure, which DFT may not use (13 atoms): 15 s on 4 vCPUs (AMD EPYC).", "r²SCAN single point, 2 runs (13 atoms): 14 s (180 k-points, light settings) and 45 s (45 k-points, spin-polarised) on 4 vCPUs.", "r²SCAN single point, 11 runs (13 atoms): from 10 s to 41 s (both of those: 180 k-points, spin-polarised, light settings) on 16 vCPUs, summing to 3.8 min.", "r²SCAN relaxation (13 atoms, 192 k-points, 6 steps): 12 s on 16 vCPUs (AMD EPYC).", "r²SCAN single point with band energies (13 atoms, 6×6×6 k-mesh, bands at 282 k-points): 14 s on 16 vCPUs (AMD EPYC).", "Together these used 73 vCPU-minutes."]}}